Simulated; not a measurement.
{"property": "how strain changes a hop's barrier", "host": "wurtzite BeO", "formula": "BeO", "defect": "Cd on a site of Be paired with a vacancy of Be", "symbol": "Cd_Be–v_Be", "method": "Plane-wave PAW DFT, in a supercell of 224 sites with one k-point away from Γ, Gaussian smearing of 0.01 eV and no symmetry, at 0 K and without vibrations, dispersion or spin–orbit coupling. The starts are the lowest form and the highest saddle of the lowest path for long-range travel that a search with elastic bands had found in r²SCAN, without strain and with an older build. That path keeps the vacancy within 3.8 Å of the guest. r²SCAN relaxed the atoms to 0.005 eV/Å without strain, and to 0.01 at each strain of the series. The saddle, to twice those forces, came from a minimum-mode search that tested its curvature and order once but not its ends, and was mostly followed by relaxations across that mode and our own Newton steps along it. HSE06 and PBEsol each moved the atoms again, without strain. Each method has its own lattice and elastic constants, and its cutoff's middle is 570 eV in r²SCAN, 510 eV in HSE06 and 510 eV in PBEsol. Each relaxed cell was searched for lower electronic states. A strained one starts from the unstrained structure and magnetic order, so another form may come lower under strain. Dipoles come from the stress less the perfect supercell's, averaged over the defect's own symmetry. Charged formation energies have Kumagai and Oba's correction, with r²SCAN's static permittivity and its slope in the strain. Their dipoles take the band edge's own slope, in place of the program's estimated offset. A barrier is a plain difference of energies.", "known_error": "This kind missed its check against measurements. The main methods missed five measured migration volumes, all small, by 93% of their mean size on average. Only one was in a host with a gap, germanium, where r²SCAN has the right sign but over twice the size. No saddle's anisotropy was checked. A migration volume can depend on the supercell's size, mostly in oxides and Ge. In r²SCAN a larger supercell changed 13 of 77 migration volumes by over 10% and 0.5 Å³, with a median of 19% among those. Ten of them were among the 32 in oxides, and two among the five in Ge.", "definitions": "Strain and stress are positive in tension. The conventional cell's a lies along x and its b in the plane of x and y, and tensors are listed as xx, yy, zz, yz, xz and xy. The elastic dipole is minus the formation energy's slope in the strain, with the atoms' chemical potentials fixed. The relaxation volume is that energy's slope in the pressure, where 1 Å³ is 6.24 meV/GPa. It's the crystal's change of volume at a fixed number of sites. An atom's listed neighbours are only its nearest, and may leave out bonds that are over about a tenth longer. So these volumes and the series leave out the new site that a vacancy's atom may take elsewhere, which its formation volume and enthalpy would include. A charged defect's values depend on where its electrons go, and have the Fermi level tied to the valence band's top unless they name the conduction band. Where a strain splits either edge, dipoles and slopes take its mean. The barrier is the saddle's energy over the lowest form's, which needn't lie beside it, and leaves out the defect's formation. The migration dipole is the saddle's less the mean over the lowest form's orientations, and a positive migration volume means that pressure raises the barrier. Under biaxial strain the crystal is a film on the named plane with a free face, and under uniaxial stress a bar along the named direction with free sides, both by linear elasticity. Slopes are for the printed orientation under each equivalent plane or direction. The series takes at each sign the one that lowers the energy most, as if the defect could turn, and does so for the form and the saddle separately, so it gives the easiest copy of this hop, which needn't be enough for long-range travel. The barrier's slopes hold only while a strain splits the lowest form's orientations by less than kT.", "notes": ["Another saddle on the path lay within 0.15 eV of this one, and could become the highest under strain.", "Another path's top lay within 0.15 eV of this saddle, and could come lower under strain.", "This charge needn't be the stable one at a given Fermi level.", "Without strain, one such path runs only within one plane, or any equivalent one, and the search found none as low that spreads further."], "host_crystal": {"space_group": "P6_3mc", "a_b_c_Å": {"r²SCAN": [2.691, 2.691, 4.371], "HSE06": [2.684, 2.684, 4.357], "PBEsol": [2.692, 2.692, 4.371]}, "volume_per_atom_Å3": {"r²SCAN": 6.85, "HSE06": 6.8, "PBEsol": 6.86}, "bulk_modulus_GPa": {"r²SCAN": 225, "HSE06": 228, "PBEsol": 217}, "elastic_constants_in_r²SCAN_GPa": {"C11": 462, "C12": 125, "C13": 87, "C33": 501, "C44": 149, "C66": 168}, "band_gap_eV": {"r²SCAN": 8.56, "HSE06": 9.65, "PBEsol": 7.52}, "gap_under_pressure_meV_per_GPa": {"r²SCAN": 49.3, "HSE06": 50.0, "PBEsol": 48.1}}, "lowest_form": {"charge": -2, "net_spin_μB": 0, "structure_in_r²SCAN": {"point_group_within_0.1_Å": "m", "in_words": "One Cd has 2 O at 1.97 to 2.00 Å, 2 O at 2.15 Å and 2 Be at 2.62 to 2.63 Å, and lies 0.44 Å from a site of Be, which in the perfect crystal has 4 neighbours at a mean 1.65 Å. A site of Be, which in the perfect crystal has 4 neighbours at a mean 1.65 Å, is empty, with 4 O at 1.82 to 1.85 Å from its middle. The host's other largest moves are O by 0.65 Å, Be by 0.54 Å and O by 0.47 Å.", "nearest_atoms_Å": ["Cd -0.55 0.32 -0.92", "O 2.03 0.54 0.28", "O 0.55 -2.02 0.28", "O 0.56 -0.33 2.75", "O -1.05 0.61 0.96", "O 0.93 -0.54 -1.97", "O -2.34 -0.43 -1.86", "O -0.80 2.24 -1.86", "Be -0.76 0.44 2.57", "Be 2.05 0.43 -1.28", "Be 0.65 -1.99 -1.28"]}, "Bader_charges_and_volumes_in_r²SCAN": "Cd +1.27 e and 12.7 Å³; the perfect host's Be +1.76 e and 1.4 Å³; the perfect host's O -1.76 e and 12.3 Å³", "elastic_dipole_eV": {"r²SCAN": [32.2, 31.9, 19.3, 3.0, -5.1, -0.3], "HSE06": [32.9, 32.6, 20.3, 2.9, -5.0, -0.2], "PBEsol": [30.9, 30.7, 16.6, 2.7, -4.6, -0.2]}, "relaxation_volume_Å3": {"r²SCAN": 19.8, "HSE06": 20.1, "PBEsol": 19.2}, "relaxation_volume_with_the_Fermi_level_at_the_conduction_band_Å3": {"r²SCAN": 4.0, "HSE06": 4.1, "PBEsol": 3.8}}, "saddle": {"charge": -2, "net_spin_μB": 0, "structure_in_r²SCAN": {"point_group_within_0.1_Å": "m", "in_words": "One Cd has 4 O at 1.95 to 2.09 Å, and lies 0.19 Å from a site of Be, which in the perfect crystal has 4 neighbours at a mean 1.65 Å. One Be lies between the sites, with 1 O at 1.43 Å, 2 O at 1.77 to 1.78 Å and 1 Be at 1.99 Å. A site of Be, which in the perfect crystal has 4 neighbours at a mean 1.65 Å, is empty, with 4 O at 1.67 to 1.84 Å from its middle. A second has the same distances. The host's other largest moves are O by 0.48 Å, O by 0.43 Å, O by 0.34 Å and O by 0.34 Å.", "nearest_atoms_Å": ["Cd -1.53 0.89 0.02", "Be 0.86 -0.50 0.05", "O -0.05 0.03 -0.92", "O 0.99 0.89 1.72", "O -0.28 -1.30 1.72", "O 2.45 0.02 -0.55", "O 1.21 -2.14 -0.55", "O 0.98 2.71 -0.64", "O -1.85 -2.20 -0.64", "Be 2.58 -1.49 -0.05", "O -1.70 0.97 2.04", "O -3.31 0.05 -0.69", "O -1.70 2.84 -0.69"]}, "Bader_charges_and_volumes_in_r²SCAN": "Cd +1.26 e and 12.8 Å³; Be +1.77 e and 1.5 Å³", "elastic_dipole_eV": {"r²SCAN": [33.9, 28.1, 25.6, -0.8, 1.4, -5.0], "HSE06": [34.5, 28.9, 26.6, -0.8, 1.4, -4.9], "PBEsol": [32.1, 26.8, 20.8, -0.9, 1.6, -4.5]}, "relaxation_volume_Å3": {"r²SCAN": 20.8, "HSE06": 21.1, "PBEsol": 19.6}, "relaxation_volume_with_the_Fermi_level_at_the_conduction_band_Å3": {"r²SCAN": 5.0, "HSE06": 5.1, "PBEsol": 4.2}}, "hop": {"largest_moves_between_its_ends": "Be by (1.4, 2.5, 0.0) Å and Cd by (-0.5, -0.8, 0.0) Å", "barrier_eV": {"r²SCAN": 2.12, "HSE06": 2.1, "PBEsol": 1.94}, "migration_dipole_eV": {"r²SCAN": [1.8, -3.9, 6.2, -0.8, 1.4, -5.0], "HSE06": [1.7, -3.9, 6.3, -0.8, 1.4, -4.9], "PBEsol": [1.2, -4.0, 4.2, -0.9, 1.6, -4.5]}, "migration_volume_Å3": {"r²SCAN": 1.0, "HSE06": 1.0, "PBEsol": 0.3}, "slopes_of_the_barrier": {"meV_per_%_of_biaxial_strain": {"(0 0 1)": {"r²SCAN": 43, "HSE06": 45, "PBEsol": 44}}, "meV_per_%_of_strain_under_uniaxial_stress": {"[1 0 0], [0 1 0]": {"r²SCAN": -20, "HSE06": -18, "PBEsol": -17}, "[1 1 0]": {"r²SCAN": 88, "HSE06": 87, "PBEsol": 82}}}, "classical_rates_with_an_assumed_prefactor_of_1e13_per_s": {"at_400_°C": {"log10_of_hops_per_s": {"r²SCAN": -2.9, "HSE06": -2.7, "PBEsol": -1.6}, "factor_at_1_GPa_of_pressure": {"r²SCAN": 0.9, "HSE06": 0.9, "PBEsol": 0.97}, "range_of_the_methods_in_decades": 1.3}}}, "agreement_of_the_methods": "Each of the defect's volumes and slopes has 3 methods. Of the 8 that aren't close to zero, they agree on every sign, and their range is a median 7% of the largest size.", "series_in_r²SCAN": {"hydrostatic_pressure": {"volume_change_%": [-1.5, 0.0, 1.5], "pressure_GPa": [3.47, 0.0, -3.27], "lowest_form": {"mean_distance_from_Cd_to_its_4_nearest_O_Å": [2.064, 2.07, 2.076], "mean_distance_from_an_empty_site_of_Be_to_its_neighbours_Å": [1.817, 1.833, 1.848]}, "saddle": {"mean_distance_from_Cd_to_its_4_nearest_O_Å": [2.032, 2.039, 2.047], "mean_distance_from_an_empty_site_of_Be_to_its_neighbours_less_any_that_has_left_its_site_Å": [1.744, 1.765, 1.788]}, "barrier_eV": [2.133, 2.117, 2.091]}, "biaxial_strain_on_(0 0 1)": {"strain_%": [-2.0, -1.0, 0.0, 1.0, 2.0], "stress_GPa": [-12.19, -5.82, 0.0, 5.32, 10.16], "volume_change_per_unit_strain": 1.65, "lowest_form": {"mean_distance_from_Cd_to_its_4_nearest_O_Å": [2.059, 2.064, 2.07, 2.076, 2.083], "mean_distance_from_an_empty_site_of_Be_to_its_neighbours_Å": [1.791, 1.812, 1.833, 1.854, 1.877]}, "saddle": {"mean_distance_from_Cd_to_its_4_nearest_O_Å": [2.026, 2.032, 2.039, 2.047, 2.055], "mean_distance_from_an_empty_site_of_Be_to_its_neighbours_less_any_that_has_left_its_site_Å": [1.741, 1.753, 1.765, 1.779, 1.794]}, "barrier_eV": [2.023, 2.073, 2.117, 2.159, 2.199]}, "uniaxial_stress_along_[1 0 0]_unless_another_is_named": {"strain_%": [-1.0, 0.0, 1.0], "stress_GPa": [-4.33, 0.0, 4.08], "volume_change_per_unit_strain": 0.62, "lowest_form": {"direction": ["[1 1 0]", null, "[1 0 0]"], "mean_distance_from_Cd_to_its_4_nearest_O_Å": [2.069, 2.07, 2.072], "mean_distance_from_an_empty_site_of_Be_to_its_neighbours_Å": [1.824, 1.833, 1.84]}, "saddle": {"direction": ["[1 1 0]", null, "[1 0 0]"], "mean_distance_from_Cd_to_its_4_nearest_O_Å": [2.038, 2.039, 2.043], "mean_distance_from_an_empty_site_of_Be_to_its_neighbours_less_any_that_has_left_its_site_Å": [1.76, 1.765, 1.77]}, "barrier_eV": [2.033, 2.117, 2.096]}}, "run_times": ["r²SCAN relaxation and search for lower states of the perfect supercell, in the DFT code (224 atoms): 176 s on 8 vCPUs (AMD EPYC).", "r²SCAN relaxation and search for lower states, in the DFT code (223 atoms): 206 s on 8 vCPUs (AMD EPYC 9755).", "r²SCAN relaxations and searches for lower states under strain of the perfect supercell, in the DFT code, 4 runs (224 atoms): 253 to 613 s each on 8 vCPUs (AMD EPYC).", "r²SCAN relaxations and searches for lower states under strain, in the DFT code (223 atoms): 1,212 s on 8 vCPUs (AMD EPYC 9755).", "r²SCAN saddle search and search for lower states, in the DFT code (223 atoms): 838 s on 8 vCPUs (AMD EPYC 9755).", "r²SCAN saddle searches and searches for lower states under strain, in the DFT code (223 atoms): 1,429 s on 8 vCPUs (AMD EPYC 9755).", "HSE06 relaxation and search for lower states of the perfect supercell, in the DFT code (224 atoms): 24 s on one H200.", "HSE06 relaxation and search for lower states, in the DFT code (223 atoms): 27 s on one H100.", "HSE06 saddle search and search for lower states, in the DFT code (223 atoms): 24 s on one H100.", "PBEsol relaxation and search for lower states of the perfect supercell, in the DFT code (224 atoms): 72 s on 8 vCPUs (AMD EPYC).", "PBEsol relaxation and search for lower states, in the DFT code (223 atoms): 94 s on 8 vCPUs (AMD EPYC 9755).", "PBEsol saddle search and search for lower states, in the DFT code (223 atoms): 89 s on 8 vCPUs (AMD EPYC 9755)."]}